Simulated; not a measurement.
{"formula": "SrAs2O6", "space_group": "P6_3/mcm", "property": "relaxed structure and formation energy", "method": {"name": "r²SCAN", "program": "dft", "known_error": "On oxides and halides in our tests, it missed measured formation enthalpies by 0.07 eV per atom and volumes by 1% on average. Its competing phases and elements may have used one too. Put on one zero, their energies agreed within 0.13 meV per atom in nine of ten, but about one magnetic run in fifty ended in another state."}, "notes": ["A learned potential took the relaxation's first steps, and DFT finished it. No distortion of lower symmetry was looked for, except any that an order of spins or orbitals brings, so the crystal may be unstable against one.", "The hull is built from a list of measured and predicted phases of these elements, in the same method. Most of those were relaxed by a learned potential and then loosely by DFT, which in a few left the potential's cell as it was.", "The formation energy is relative to fcc Sr (ferromagnetic in r²SCAN, unlike the real metal; the moments lower that metal by about 8 meV per Sr atom), black As (not its usual form) and O₂ molecules.", "The gap in r²SCAN is typically 20 to 30% too narrow, by our tests."], "structure": {"cell": {"a": 4.868, "c": 10.926}, "sites": [["Sr", "2a", 0, 0, 0.25], ["As", "4d", "1/3", "2/3", 0], ["O", "12k", 0.3826, 0, 0.0949]], "relaxed_in": "r²SCAN", "before_relaxation": {"source": "a calculated one from the Materials Project", "space_group": "P6_3/mcm", "cell": {"a": 4.874, "c": 10.903}, "sites": [["Sr", "2a", 0, 0, 0.25], ["As", "4d", "1/3", "2/3", 0], ["O", "12k", 0.3833, 0, 0.0953]]}}, "values": {"formation_energy_eV_per_atom": -1.934, "energy_above_hull_meV_per_atom": 0, "cohesive_energy_eV_per_atom": 4.67, "band_gap_eV": 4.39, "gap_is_direct": false, "least_direct_gap_eV": 4.62, "density_g_per_cm3": 4.94, "volume_Å3_per_atom": 12.46, "magnetic_order": "none", "dimensions_of_bonding": 3, "is_polar": false, "nearest_neighbours_Å": {"As–O": 1.84, "Sr–O": 2.52}, "neighbours": {"Sr": "6 O at 2.52 Å [SrO₆ trigonal prism]", "As": "6 O at 1.84 Å [AsO₆ octahedron, angles 80 to 99°]", "O": "2 As at 1.84 Å (100° apart) and 1 Sr at 2.52 Å"}, "lowest_mixture_of_other_formulas": [{"formula": "Sr2As2O7", "space_group": "C2/m", "share_of_atoms": 0.611, "formation_energy_eV_per_atom": -2.242, "structure_is_by_analogy": true}, {"formula": "As2O5", "space_group": "P2_12_12_1", "share_of_atoms": 0.389, "formation_energy_eV_per_atom": -1.209, "structure_is_from": "the Materials Project"}], "energy_above_that_mixture_meV_per_atom": -94}, "notes_on_the_results": {"notes": ["Through its 6 O, Sr shares corners with 12 As. Through its 6 O, As shares edges with 3 As, and corners with 6 Sr.", "Another structure of this formula, one from the Materials Project in space group P-31m, lies 1 meV per atom above the crystal, which counts as a tie, and has nearly the same volume.", "The relaxed crystal is itself among the listed phases, one from the Materials Project, and the Materials Project or the COD lists a sample in its space group.", "No moments survive from a start with parallel spins.", "The band gap is indirect, from K to Γ. The least direct gap lies at Γ."]}, "run_times": {"relaxation_and_ground_state": ["r²SCAN single point, 2 runs (18 atoms): 6 s (75 k-points, spin-polarised) and 14 s (256 k-points) on 4 vCPUs.", "r²SCAN relaxation (18 atoms, 75 k-points, 5 steps): 10 s on 4 vCPUs (Intel Xeon).", "r²SCAN single point with band energies, 2 runs (18 atoms, 75 k-points): 10 s (bands at 20 k-points) and 17 s (bands at 46 k-points) on 4 vCPUs (Intel Xeon).", "Together these used 3.8 vCPU-minutes."]}}